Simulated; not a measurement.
{"formula": "Co2Al5", "space_group": "P6_3/mmc", "property": "lattice thermal conductivity", "of": {"temperature_K": 600}, "method": {"name": "the phonons' Boltzmann equation with three-phonon, four-phonon and isotope scattering but none by electrons, and wave-like tunnelling between branches, on forces from r²SCAN", "program": "The DFT code, phono3py 4.13 and FourPhonon 1.3, with our own scripts for the force constants", "known_error": "In our test on six metals, against the lattice's part in published calculations that have the electrons' scattering, three came within 15% and three were about 2 to 4 times too high, and four carbides and nitrides that we checked for their high values were 4 to 9 times too high."}, "notes": ["The conductivity is a mean over directions, for the perfect lattice as it is at 0 K, whether or not that survives to this temperature.", "The force constants were fitted to the forces in 46 randomly displaced supercells, without the long-range forces of Born charges, which need a gap.", "In r²SCAN the crystal has no gap, or one of under 0.1 eV. Heat that electrons carry, which is most of a good metal's, is left out, and so is their scattering of phonons. In our test, InAs, InSb and black phosphorus, whose calculated gaps are under 0.1 eV, came within 13% of their measured conductivities. Cu, TiC and θ-TaN came within 15% of the lattice's part in published calculations that have that scattering, but W was 4 times as high. Al was about 2 to 3.5 times as high as published even without it.", "The strongest bonds set the cubic forces' share, which says little of a loosely held atom.", "The carriers' medians are weighted by the heat that each mode carries, and that of the free path needn't be the product of the other two. These medians follow whichever modes still carry the heat, so more scattering can raise them.", "Branches are counted from the lowest at each wavevector.", "The phonons' mesh has 125 wavevectors, and a listed mode's share of the heat is that of all its equivalent wavevectors together. The modes nearest Γ also stand for the longer waves that the mesh misses, so their shares, and those of the lowest frequencies, depend on the mesh.", "Tunnelling between branches is in the conductivity, and is left out of the shares of the heat and of the medians. Tunnelling isn't calculated again for any figure in grains, with one isotope or without four-phonon scattering.", "The grains' walls are taken to scatter every phonon.", "The heat capacity and the diffusivity too are the vibrations' alone.", "The supercells' electrons are smeared by 0.2 eV, which weakens any anomaly that comes from the Fermi surface.", "Wavevectors q are in the reciprocal axes of the conventional cell."], "values": {"conductivity_W_per_m_K": 3.8, "conductivity_by_axis_W_per_m_K": {"a": 3.5, "b": 3.5, "c": 4.3}, "isotopically_pure_conductivity_W_per_m_K": 3.8, "conductivity_in_100_nm_grains_W_per_m_K": 3.2, "lattice_thermal_diffusivity_mm2_per_s": 1.3, "isochoric_heat_capacity_MJ_per_m3_K": 2.96, "heat_carriers": {"median_free_path_nm": 13, "median_speed_km_per_s": 4.1, "median_lifetime_ps": 3.4, "percent_of_heat_capacity_that_carries_half_the_heat": 0.83}, "frequency_below_which_heat_is_carried_cm-1": {"50%": 93, "90%": 203}, "percent_of_heat_by_frequency_cm-1": {"0 to 50": 12, "50 to 100": 40, "100 to 150": 31, "150 to 200": 7, "200 to 250": 5, "250 to 300": 3, "over 300": 2}, "percent_of_heat_by_branch": {"1": 19, "2": 22, "3": 29, "4": 3, "5": 7, "6": 2, "7 to 84": 18}, "modes_that_carry_the_most_heat": [{"branch": 3, "at": "q = (1/5, 0, 0)", "equivalent_wavevectors": 6, "frequency_cm-1": 73, "speed_km_per_s": 7.0, "lifetime_ps": 6.3, "percent_of_heat": 9.2}, {"branch": 3, "at": "q = (1/5, 0, 1/5)", "equivalent_wavevectors": 12, "frequency_cm-1": 100, "speed_km_per_s": 6.8, "lifetime_ps": 3.6, "percent_of_heat": 8.4}, {"branch": 3, "at": "q = (0, 0, 1/5)", "equivalent_wavevectors": 2, "frequency_cm-1": 68, "speed_km_per_s": 7.4, "lifetime_ps": 11, "percent_of_heat": 6.0}, {"branch": 2, "at": "q = (1/5, 0, 1/5)", "equivalent_wavevectors": 12, "frequency_cm-1": 60, "speed_km_per_s": 4.1, "lifetime_ps": 6.7, "percent_of_heat": 5.7}, {"branch": 2, "at": "q = (1/5, 0, 0)", "equivalent_wavevectors": 6, "frequency_cm-1": 49, "speed_km_per_s": 4.7, "lifetime_ps": 6.7, "percent_of_heat": 4.5}, {"branch": 1, "at": "q = (1/5, 0, 1/5)", "equivalent_wavevectors": 12, "frequency_cm-1": 59, "speed_km_per_s": 4.2, "lifetime_ps": 4.9, "percent_of_heat": 4.3}, {"branch": 1, "at": "q = (1/5, 0, 0)", "equivalent_wavevectors": 6, "frequency_cm-1": 42, "speed_km_per_s": 4.0, "lifetime_ps": 7.4, "percent_of_heat": 3.7}, {"branch": 5, "at": "q = (1/5, 0, 2/5)", "equivalent_wavevectors": 12, "frequency_cm-1": 145, "speed_km_per_s": 5.0, "lifetime_ps": 2.4, "percent_of_heat": 2.4}], "heat_capacity_weighted_anharmonic_linewidth_percent_of_frequency": 2.0, "cubic_forces_at_classical_thermal_displacements_percent_of_harmonic": 19, "four_phonon_percent_of_heat_carrying_phonons_scattering": 7, "tunnelling_percent_of_conductivity": 15}, "structure": {"cell": {"a": 7.613, "c": 7.519}, "sites": [["Co", "2c", "1/3", "2/3", 0.25], ["Co", "6h", 0.8731, 0.7462, 0.25], ["Al", "2a", 0, 0, 0], ["Al", "6h", 0.5318, 0.0636, 0.25], ["Al", "12k", 0.1939, 0.3878, 0.0609]], "relaxed_in": "r²SCAN", "starting_structure": "a measured one from the Crystallography Open Database"}, "ground_state": {"method": "r²SCAN", "program": "dft", "energy_above_hull_meV_per_atom": 0, "magnetic_order": "none"}, "notes_on_the_results": {"notes": ["The conductivity would be 7% higher without four-phonon scattering, and 1% higher in the relaxation-time approximation.", "Our own correction for the longest sound waves, which phono3py's mesh samples poorly, gives 16% of the conductivity.", "A separate calculation of its harmonic spectrum, by frozen waves, found no imaginary mode at its own wavevectors."]}, "run_times": {"this_property": ["Drawing of randomly displaced supercells: 2 s on 4 vCPUs (AMD EPYC).", "r²SCAN single point, 50 runs: from 76 s (84 atoms, 16 k-points) to 36 min (140 atoms, 36 k-points) on 16 vCPUs, summing to 4.4 h.", "phono3py and FourPhonon, phonon Boltzmann transport with three-phonon scattering and randomly sampled four-phonon processes, after a fit of force constants to given forces (28 atoms, 125 three-phonon q-points): 50 s on 16 vCPUs (AMD EPYC).", "Together these used 71 vCPU-hours."]}}